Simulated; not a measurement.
{"formula": "MgPd7Sb2", "space_group": "I4/mmm", "property": "Mössbauer parameters", "of": {"nucleus": "121Sb"}, "method": {"name": "r²SCAN", "program": "dft", "known_error": "In our tests its isomer shifts missed 16 measured ones by 0.5 mm/s on average, and its quadrupole couplings missed 83 measured ones of various elements, three of them Sb's, by 10% in the median."}, "notes": ["The parameters are for atoms at rest. Velocities are for the γ ray of 37.13 keV. The coupling is eQVzz, for the ground level's tabulated quadrupole moment Q of −543 mb (Stone, IAEA, INDC(NDS)-0833, 2021).", "The isomer shift is against InSb, from the density at the nucleus by a straight line that is fitted to the measured shifts of 16 sites. In our tests that line put InSb itself at +0.47 mm/s, and not at zero. How well it ranks similar crystals hasn't been tested.", "Spin–orbit coupling is left out, which can move the gradients at and beside Sb. In our tests it moved some heavy elements' by next to nothing, and Bi's in Bi₂Se₃ by over half."], "values": {"sites": {"Sb": {"isomer_shift_mm_per_s": 1.4, "quadrupole_coupling_mm_per_s": 3.48, "Vzz_1e21_V_per_m2": -7.94, "asymmetry": 0, "Vzz_axis": "along c"}}}, "structure": {"cell": {"a": 4.022, "c": 21.753}, "sites": [["Mg", "2a", 0, 0, 0], ["Pd", "2b", 0, 0, 0.5], ["Pd", "4d", 0, 0.5, 0.25], ["Pd", "8g", 0, 0.5, 0.089], ["Sb", "4e", 0, 0, 0.3328]], "relaxed_in": "r²SCAN", "starting_structure": "a calculated one from the Alexandria database"}, "ground_state": {"method": "r²SCAN", "program": "dft", "energy_above_hull_meV_per_atom": 51, "magnetic_order": "none"}, "notes_on_the_results": {"notes": ["By Löwdin's projections, Sb's valence shell holds 1.57 s and 3.33 p electrons, of which the p orbital along the axis of Vzz holds 1.17 electrons, and the two across it 1.08 each on average. These counts move charge from anions to cations, so they compare only between sites with like neighbours, and to about 0.03 electron. In our tests an imbalance of under 0.2 electron followed the gradient poorly. In a few test crystals an s electron was worth about −19 mm/s of shift, and a p electron +1."]}, "run_times": {"this_property": ["r²SCAN single point with electric field gradients (10 atoms, 2,304 k-points): 16 s on 16 vCPUs (AMD EPYC).", "r²SCAN single point with electric field gradients (10 atoms, 1,024 k-points): 30 s on 4 vCPUs (AMD EPYC).", "r²SCAN single point (10 atoms, 576 k-points): 28 s on 4 vCPUs (AMD EPYC).", "Together these used 8.1 vCPU-minutes."]}}